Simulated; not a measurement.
{"material": "amorphous SiO₂/largely crystalline HfO₂ with an oxide layer of 75% Tl and 25% Al", "family": "dipole layers between amorphous silica and largely crystalline hafnia", "design": {"dopant": "Al", "codopant": "Tl", "share": 75}, "added_cations_1e14_per_cm2": {"Al": 1.81, "Tl": 5.44}, "method": "Learned potentials made this structure. NEP89 quenched the two films, and PET-MAD relaxed them, and then, with every mass set to 25 u, melted the middle of the stack at 5000 K, held it at 3200 K for 4.5 ps, cooled it to 1400 K in 9 ps and then to 100 K, and relaxed it. r²SCAN at 500 eV (PAW, Γ point, dipole correction) then relaxed it for up to 12 steps, towards 0.12 eV/Å. Atoms tagged 0 stayed where the potentials put them, and those tagged 2 moved as one body. The undoped stacks' and crystalline oxides' values were calculated beforehand in the DFT code, with the same PAW files. A threshold shift is the vacuum step of a blank, which is the same stack with a layer of HfO₂, less this stack's.", "check_against_measurements": "This method missed its check: for six elements, differences between mean shifts were 0.32 V off, where 0.25 was allowed and predicting no change gives 0.44. That supports a large change's direction, and not its size. The other quantities are unchecked. Measured with Al alone, in other stacks: +40 mV for each 10¹⁴/cm² (Suarez-Segovia et al., IEEE Electron Device Letters), and +0.12 V for 0.56 nm of its oxide (Zheng et al., IEEE Transactions on Electron Devices, 2022). No measured shift was compared for Tl.", "limits": "There is no silicon channel, gate metal or fixed charge, and the layer was put at the interface by hand. The potentials have no explicit long-range electrostatics. PET-MAD's energies favour large dipoles more than r²SCAN's do, so it probably exaggerates differences between layers. The slab's free faces can set its gap. The melt's height is fixed by an assumed volume for each oxide, which the added thickness mostly repeats.", "note": "This is one small glass. Its step scatters from glass to glass by 0.6 to 1.2 V, depending on the layer, so only the mean of many is a prediction. A state's shares are as the DFT code divides it among the atoms, and another division would give other shares.", "zero_of_the_shifts": "The blank only adds HfO₂ to HfO₂, which should shift nothing, yet its vacuum step lies 0.26 ± 0.05 V from that of the stack with no layer, for an unknown cause. So the zero of these shifts is unsure by about that much, and those from the blank were mostly more negative than the measured ones.", "threshold_shift_of_all_cells_V": {"mean": -1.077, "standard_error": 0.091, "cells": 123, "mean_from_the_stack_with_no_layer": -0.815}, "r2SCAN": {"vacuum_step_hafnia_less_silica_eV": 0.176, "slab_gap_eV": 3.2, "highest_filled_state_shares": {"O": 0.51, "Si": 0.01, "Hf": 0.02, "Tl": 0.46, "Al": 0.0}, "lowest_empty_state_shares": {"O": 0.32, "Si": 0.04, "Hf": 0.01, "Tl": 0.63, "Al": 0.0}, "threshold_shift_V": -1.856, "largest_force_left_eV_per_angstrom": 0.523, "dopants": {"Al": {"effective_coordination_number": 3.48, "oxygen_bond_angstrom": 1.745, "share_of_its_oxygens_on_Si": 0.29, "share_of_its_oxygens_on_Hf": 0.71}, "Tl": {"effective_coordination_number": 3.83, "oxygen_bond_angstrom": 2.691, "share_of_its_oxygens_on_Si": 0.45, "share_of_its_oxygens_on_Hf": 0.55}}, "Si_O_Si_bridges": 46, "oxygens_on_one_Si": 4, "O_O_bonds": 0}, "structure_from_the_learned_potentials": {"cell_angstrom": [10.5, 10.5, 29.0], "elements": "O O Si O O Si O Si Si O O O Si O O O O O O O O O O Si O O O O O Si Si O Si Si O O O O Si O O O O Si Si O Si Si Si O O Si Si O Si O O O Si O O O Si O Si O O Si O O O Si O O Hf O O O Hf O Hf O O O O O O Hf O O Hf O O O O O Hf O Hf O Hf O Hf O Hf Hf O Hf Hf Hf O Hf O O Hf O O Hf O Hf O Hf O O O O O O O O Hf Hf O Hf O O O O Hf O Hf O O O Tl Al Tl O O Tl Tl O O Al Tl O O Tl", "tags": "10111001000001111011110001100110010111100010001010000010110100100001101012122121121112211211112112221122221222212121212211221221111211122221121211111111111111", "positions_angstrom": [[6.425, 7.985, 11.158], [4.267, 9.809, 8.725], [3.548, 1.673, 13.158], [10.439, 3.176, 13.175], [10.233, 0.998, 11.682], [1.011, 0.326, 6.677], [6.202, 9.382, 6.804], [9.885, 9.959, 12.207], [4.406, 6.244, 7.146], [1.91, 1.123, 5.576], [3.037, 5.492, 7.537], [6.726, 3.792, 5.117], [10.164, 8.204, 6.565], [0.932, 6.188, 10.072], [9.301, 9.975, 13.705], [4.417, 2.309, 11.924], [8.195, 2.645, 11.633], [7.624, 4.59, 7.535], [2.151, 9.613, 10.336], [5.181, 10.324, 11.477], [2.503, 2.766, 13.856], [3.473, 1.296, 9.847], [8.337, 10.475, 7.795], [10.288, 6.881, 9.106], [7.386, 8.302, 8.843], [2.029, 3.96, 9.31], [8.732, 9.4, 11.159], [5.408, 3.419, 7.398], [9.9, 5.67, 8.1], [4.824, 1.22, 10.763], [5.324, 8.832, 12.132], [10.489, 1.35, 7.383], [3.357, 1.663, 6.103], [1.14, 4.611, 10.485], [8.288, 2.269, 6.463], [10.363, 3.614, 10.641], [1.88, 4.53, 11.948], [1.322, 9.558, 15.267], [7.885, 8.208, 10.396], [9.252, 4.658, 5.613], [2.946, 2.609, 7.384], [0.332, 9.541, 5.952], [3.644, 8.4, 12.094], [2.288, 4.052, 7.712], [7.985, 3.82, 6.144], [8.599, 2.178, 9.099], [7.464, 2.571, 10.184], [4.647, 9.438, 7.184], [2.867, 10.434, 9.183], [0.233, 6.815, 5.93], [1.908, 10.267, 7.902], [6.268, 4.406, 8.388], [8.918, 1.454, 7.701], [4.84, 5.424, 5.78], [1.372, 3.969, 13.458], [10.433, 8.205, 8.179], [0.801, 9.103, 12.305], [6.685, 3.994, 9.884], [7.622, 9.087, 7.458], [9.058, 7.07, 10.205], [4.16, 0.255, 6.33], [5.475, 5.844, 8.355], [9.839, 2.57, 11.786], [4.175, 7.852, 6.936], [10.364, 5.351, 6.568], [8.543, 8.26, 6.405], [1.026, 4.237, 6.711], [2.355, 9.445, 11.932], [5.852, 8.69, 13.591], [4.233, 2.712, 5.186], [6.222, 1.561, 10.037], [5.255, 3.833, 5.802], [0.2, 7.792, 20.209], [6.658, 0.778, 23.823], [6.863, 2.619, 19.799], [6.662, 4.277, 23.833], [1.407, 0.776, 23.824], [8.005, 4.195, 19.603], [2.703, 9.518, 23.455], [8.039, 7.758, 19.986], [7.051, 5.985, 19.601], [9.428, 2.526, 22.064], [5.615, 6.085, 18.12], [4.12, 3.992, 16.27], [3.175, 5.708, 18.794], [9.1, 7.778, 23.876], [6.706, 6.024, 21.871], [4.497, 4.276, 18.272], [5.638, 2.442, 18.18], [6.703, 9.527, 21.866], [1.502, 6.152, 19.753], [0.215, 0.676, 20.201], [2.738, 0.698, 19.924], [5.542, 7.76, 20.191], [6.708, 2.534, 21.869], [1.387, 5.028, 14.6], [1.61, 8.343, 16.748], [1.455, 6.022, 21.871], [2.705, 2.521, 23.457], [6.659, 7.779, 23.825], [6.871, 9.52, 19.699], [5.482, 4.3, 20.178], [7.955, 9.524, 23.45], [4.175, 9.52, 22.064], [0.041, 0.775, 22.35], [7.956, 2.524, 23.454], [5.352, 9.537, 18.353], [7.956, 6.024, 23.457], [2.704, 6.019, 23.459], [0.04, 7.774, 22.351], [3.848, 7.772, 23.882], [4.205, 0.84, 18.571], [3.853, 4.27, 23.883], [9.383, 0.576, 16.214], [5.289, 7.772, 22.354], [3.377, 7.392, 16.565], [4.178, 6.022, 22.071], [9.589, 0.626, 18.222], [1.407, 7.771, 23.827], [0.044, 4.275, 22.354], [0.661, 4.32, 20.15], [1.639, 9.507, 19.801], [9.1, 0.772, 23.875], [9.427, 9.526, 22.058], [3.136, 2.951, 18.927], [3.848, 0.766, 23.877], [1.458, 2.531, 21.87], [0.376, 9.509, 18.171], [2.788, 7.802, 20.084], [5.569, 0.783, 20.261], [4.204, 7.652, 18.603], [5.294, 4.274, 22.358], [8.219, 9.449, 18.151], [1.404, 2.436, 19.718], [4.538, 1.541, 14.406], [4.18, 2.524, 22.07], [1.454, 9.522, 21.868], [9.103, 4.273, 23.877], [5.289, 0.772, 22.352], [8.315, 6.266, 17.916], [9.407, 7.821, 18.407], [1.411, 4.274, 23.832], [0.754, 6.767, 17.938], [9.428, 6.024, 22.067], [4.908, 9.579, 15.588], [10.064, 9.709, 15.299], [4.495, 5.514, 11.464], [0.214, 2.299, 18.132], [2.748, 0.356, 12.671], [7.643, 1.373, 14.748], [3.824, 5.939, 14.757], [8.034, 1.029, 19.452], [2.86, 9.314, 18.099], [3.713, 2.434, 15.691], [10.092, 4.419, 16.796], [9.811, 8.171, 16.196], [3.392, 1.216, 16.816], [7.769, 6.865, 15.504]]}, "structure_after_r2SCAN": {"cell_angstrom": [10.5, 10.5, 29.0], "elements": "O O Si O O Si O Si Si O O O Si O O O O O O O O O O Si O O O O O Si Si O Si Si O O O O Si O O O O Si Si O Si Si Si O O Si Si O Si O O O Si O O O Si O Si O O Si O O O Si O O Hf O O O Hf O Hf O O O O O O Hf O O Hf O O O O O Hf O Hf O Hf O Hf O Hf Hf O Hf Hf Hf O Hf O O Hf O O Hf O Hf O Hf O O O O O O O O Hf Hf O Hf O O O O Hf O Hf O O O Tl Al Tl O O Tl Tl O O Al Tl O O Tl", "tags": "10111001000001111011110001100110010111100010001010000010110100100001101012122121121112211211112112221122221222212121212211221221111211122221121211111111111111", "positions_angstrom": [[6.495, 8.0, 11.261], [4.267, 9.809, 8.725], [3.461, 1.673, 13.204], [10.311, 3.218, 13.153], [10.22, 0.965, 11.757], [1.011, 0.326, 6.677], [6.202, 9.382, 6.804], [9.896, 9.898, 12.217], [4.406, 6.244, 7.146], [1.91, 1.123, 5.576], [3.037, 5.492, 7.537], [6.726, 3.792, 5.117], [10.164, 8.204, 6.565], [0.93, 6.18, 10.046], [9.205, 9.768, 13.65], [4.438, 2.234, 12.002], [8.156, 2.589, 11.613], [7.624, 4.59, 7.535], [2.211, 9.533, 10.34], [5.152, 10.269, 11.333], [2.34, 2.731, 13.668], [3.427, 1.294, 9.864], [8.337, 10.475, 7.795], [10.288, 6.881, 9.106], [7.386, 8.302, 8.843], [2.006, 3.949, 9.299], [8.799, 9.399, 11.08], [5.408, 3.419, 7.398], [9.9, 5.67, 8.1], [4.793, 1.219, 10.768], [5.37, 8.898, 12.17], [10.489, 1.35, 7.383], [3.357, 1.663, 6.103], [1.098, 4.592, 10.468], [8.288, 2.269, 6.463], [10.347, 3.554, 10.616], [1.797, 4.576, 11.938], [0.844, 9.192, 15.478], [7.903, 8.206, 10.4], [9.252, 4.658, 5.613], [2.946, 2.609, 7.384], [0.332, 9.541, 5.952], [3.701, 8.369, 12.168], [2.288, 4.052, 7.712], [7.985, 3.82, 6.144], [8.599, 2.178, 9.099], [7.439, 2.563, 10.168], [4.647, 9.438, 7.184], [2.865, 10.415, 9.196], [0.233, 6.815, 5.93], [1.908, 10.267, 7.902], [6.268, 4.406, 8.388], [8.918, 1.454, 7.701], [4.84, 5.424, 5.78], [1.258, 3.955, 13.42], [10.433, 8.205, 8.179], [0.832, 9.071, 12.313], [6.702, 4.002, 9.874], [7.622, 9.087, 7.458], [9.047, 7.043, 10.191], [4.16, 0.255, 6.33], [5.475, 5.844, 8.355], [9.793, 2.538, 11.786], [4.175, 7.852, 6.936], [10.364, 5.351, 6.568], [8.543, 8.26, 6.405], [1.026, 4.237, 6.711], [2.391, 9.394, 11.946], [5.887, 9.083, 13.636], [4.233, 2.712, 5.186], [6.164, 1.596, 10.004], [5.255, 3.833, 5.802], [-0.561, 7.363, 20.344], [5.902, 0.342, 23.948], [6.125, 2.167, 19.917], [5.905, 3.841, 23.958], [0.65, 0.34, 23.948], [7.236, 3.756, 19.651], [1.946, 9.082, 23.579], [7.297, 7.328, 20.137], [6.294, 5.562, 19.735], [8.672, 2.09, 22.189], [4.855, 5.664, 18.301], [3.586, 3.678, 16.459], [2.406, 5.261, 18.98], [8.343, 7.342, 24.0], [5.95, 5.588, 21.996], [3.726, 3.862, 18.489], [4.878, 2.009, 18.299], [5.946, 9.092, 21.991], [0.728, 5.715, 19.891], [-0.544, 0.231, 20.308], [1.983, 0.275, 20.054], [4.798, 7.361, 20.32], [5.951, 2.098, 21.994], [1.249, 5.009, 14.566], [0.868, 7.854, 16.881], [0.698, 5.586, 21.996], [1.948, 2.086, 23.582], [5.902, 7.343, 23.949], [6.112, 9.083, 19.796], [4.735, 3.846, 20.318], [7.198, 9.088, 23.574], [3.418, 9.084, 22.189], [-0.716, 0.34, 22.474], [7.199, 2.088, 23.578], [4.626, 9.089, 18.402], [7.199, 5.589, 23.581], [1.947, 5.584, 23.584], [-0.716, 7.339, 22.475], [3.092, 7.336, 24.006], [3.467, 0.366, 18.714], [3.096, 3.834, 24.008], [8.731, 0.102, 16.272], [4.533, 7.336, 22.478], [2.671, 6.922, 16.77], [3.421, 5.586, 22.195], [8.834, 0.163, 18.266], [0.65, 7.336, 23.951], [-0.713, 3.839, 22.479], [-0.098, 3.877, 20.268], [0.879, 9.09, 19.935], [8.343, 0.336, 24.0], [8.67, 9.09, 22.183], [2.34, 2.455, 18.922], [3.091, 0.331, 24.002], [0.701, 2.096, 21.995], [-0.375, 9.046, 18.286], [2.017, 7.377, 20.207], [4.813, 0.326, 20.356], [3.446, 7.236, 18.75], [4.538, 3.838, 22.482], [7.471, 8.976, 18.241], [0.627, 1.992, 19.828], [4.359, 1.485, 14.519], [3.423, 2.088, 22.195], [0.697, 9.087, 21.992], [8.346, 3.837, 24.002], [4.532, 0.336, 22.476], [7.563, 5.869, 18.031], [8.664, 7.392, 18.594], [0.654, 3.838, 23.957], [-0.038, 6.3, 18.076], [8.671, 5.589, 22.192], [3.754, 9.156, 15.463], [9.593, 9.384, 15.338], [4.381, 5.541, 11.86], [-0.585, 1.86, 18.264], [2.769, 0.296, 12.688], [7.154, 0.825, 14.31], [3.489, 5.639, 15.026], [7.27, 0.579, 19.513], [2.117, 8.906, 18.236], [3.631, 2.035, 15.996], [9.144, 3.982, 17.069], [9.257, 7.794, 16.154], [3.001, 0.678, 16.786], [7.112, 6.766, 15.606]]}, "run_times": ["melt and quench of 2 cells with the learned potential PET-MAD, 64 runs (158 atoms): 2,006 to 5,754 s each on 4 vCPUs (AMD EPYC, Intel Xeon).", "r²SCAN relaxation, 123 runs (158 atoms): 98 to 1,261 s each on 16 vCPUs (AMD EPYC, Intel Xeon).", "HSE06 single point, 4 runs (158 atoms): 378 to 661 s each on 16 vCPUs (AMD EPYC, Intel Xeon)."]}